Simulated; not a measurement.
{"formula": "K2WCl6", "space_group": "C2/m", "property": "vacancy", "of": {"defect": "W vacancy", "charge": 0}, "method": {"name": "r²SCAN+U+rVV10 (U = 3 eV on W) supercell, relaxed in a fixed cell", "program": "dft", "known_error": ""}, "notes": ["Only the neutral defect was calculated, though in a crystal with a gap a charged one may cost less.", "The values leave out spin–orbit coupling.", "The remaining notes are on the crystal's structure and ground state.", "The magnetic orders were compared without spin–orbit coupling, which is strong on W, and can change which is lowest.", "r²SCAN+U+rVV10 can choose the wrong magnetic order, or give one to a crystal that really has none.", "With a U, an order of the d orbitals can distort a crystal far more than it really does."], "caution": "The crystal's structure or ground state is in some doubt; see the notes after the results.", "values": {"formation_energy_with_its_atom_put_in_its_element_eV": null, "element_as": null, "change_of_net_moment_muB": null}, "structure": {"cell": {"a": 11.805, "b": 6.932, "c": 7.177, "beta": 126.92}, "sites": [["K", "4i", 0.2476, 0, 0.7411], ["W", "2a", 0, 0, 0], ["Cl", "4i", 0.2487, 0, 0.299], ["Cl", "8j", 0.029, 0.2426, 0.7924]], "relaxed_in": "r²SCAN+U+rVV10 (U = 3 eV on W)", "starting_structure": "a calculated one from the Materials Project"}, "ground_state": {"method": "r²SCAN+U+rVV10", "program": "dft", "energy_above_hull_meV_per_atom": 0, "magnetic_order": "antiferromagnetic"}, "notes_on_the_results": {"notes": ["Its energy isn't settled. It changes how the orbitals are filled over 5.1 Å away, so the supercell has left the crystal's state. In a supercell of 72 atoms that repeats every 13.7 Å, the calculation gave 6.95 eV for the vacancy, against W's fitted energy. The vacancy is set against the supercell relaxed without it, which lies 0.04 eV under the undistorted crystal. The cell's net moment changed by 2.00 μB. A lone vacancy's energy in this crystal may be very different, so nothing here counts as a value. A learned potential (PET-OMat) gave DFT its first guess. Five further starting structures for DFT had a new bond or two between the vacancy's anions, or one anion moved into the empty site. One of the second kind gave the lowest form. Its lead over the other forms may include the crystal's own gain.", "The remaining notes are on the crystal's structure and ground state.", "The crystal's relaxation began in space group Fm-3m with 9 atoms in the primitive cell, and didn't keep that symmetry.", "The gap in r²SCAN+U+rVV10 may be too narrow, but a U on Mo or W can also open a gap in a crystal that is really a metal."]}, "run_times": {"this_property": ["The learned potential PET-OMat, relaxations of a supercell with a vacancy (71 atoms, 1 defect position): 46 s on 16 vCPUs (AMD EPYC).", "r²SCAN+U+rVV10 relaxation in a fixed cell, 18 runs (4 k-points, spin-polarised): from 3.9 min (72 atoms, 10 steps) to 12 min (71 atoms, 20 steps) on 16 vCPUs (AMD EPYC), summing to 2.2 h.", "r²SCAN+U+rVV10 single point, 5 runs (spin-polarised): from 11 s (18 atoms, 16 k-points) to 3.0 min (72 atoms, 2×2×2 k-mesh) on 16 vCPUs (AMD EPYC), summing to 6.2 min.", "r²SCAN+U+rVV10 relaxation in a fixed cell, with its SCF unconverged (71 atoms, 4 k-points, spin-polarised): 13 min on 16 vCPUs (AMD EPYC).", "r²SCAN+U+rVV10 relaxation in a fixed cell, unfinished (71 atoms, 4 k-points, spin-polarised): 5.0 h on 32 vCPUs (AMD EPYC).", "Together these used 201 vCPU-hours.", "Its runs, timed or not, include those on the perfect crystal, but not any shared ones behind its element's energy."]}}